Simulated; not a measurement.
{"material": "amorphous In₂O₃", "defect": "Ga in place of In", "method": "These results are calculated by density functional theory, in the hybrid HSE06 unless a key names another functional. The film is modelled by 6 periodic cells, with no surface, which were chosen from 8 for a low energy and a wide gap. First the learned potential PET-MAD-S 1.6 quenched them from the melt at about 60 K/ps, with springs to keep hot anions from pairing. r²SCAN then aged each by keeping whichever of over 100 local disturbances lowered it, and r²SCAN+rVV10 relaxed it to zero stress. Plain r²SCAN then relaxed its atoms once more. Each site is a random In atom of a cell. The film only relaxes about the defect, and isn't melted or annealed with it, so an impurity that was there during growth may be bonded otherwise. Our plane-wave PAW DFT code relaxed each charge at fixed volume and spin, first in r²SCAN (500 eV) from distorted starts and from the neighbouring charges' structures, and then in HSE06 (450 eV) from the best of those, at the k-point (¼, ¼, ¼), with Γ too for the band edges. Spin–orbit coupling and zero-point motion are left out. Charged cells have Kumagai and Oba's correction, and vertical levels that of Gake et al., both in our own code, with the film's dielectric constants from perturbation theory in r²SCAN, at Γ in one to three of its cells.", "known_error": "In our tests, mostly on vacancies, H and main-group guests in oxides and nitrides, a site's thermodynamic level in HSE06 moved by 0.05 eV in VASP at the same structures (root mean square), by 0.2 in a cell four times as large, and by 0.2 with 60% more starts, which moved a mean of six sites by 0.1. Most hardly moved, and a few by 1 eV or more. Those starts moved HSE06's vertical levels by 0.4 eV, and formation energies in both HSE06 and r²SCAN by 0.2, apart from two sites in Si₃N₄. Where we compared them, HSE06's gaps of such cells lay from about 1.5 eV under measured ones (SiO₂ and AlN) to about 1 over (Nb₂O₅), so whether a level near an edge is in a real film's gap isn't settled.", "check_against_measurements": "In HSE06, eleven vertical levels in amorphous oxides were 0.9 eV from measured absorption, photoemission and detrapping energies (root mean square), which misses our bar of 0.6, though an absorption also has the attraction that these leave out. The error in a change was 1.2 eV, against 2.1 for predicting none. HSE06's thermodynamic levels in two silicate glasses failed against redox potentials in melts: under 80% of pairs were in order, and changes were worse than predicting none. A melt compensates each charge and these cells don't, and the errors follow the defect's charge, by about 1 eV for each unit.", "definitions": "A level is the Fermi level at which two relaxed charges are equal in energy, whatever barrier lies between them. A vertical level keeps the atoms of its first charge, and has no attraction between electron and hole. Each method's edges are its own highest filled and lowest empty levels of the same cell with nothing added. They can be tail states, and they and the film's own traps can lie on the miscoordinated atoms that a fast quench leaves. U is the level at which a charge gains an electron less that at which it loses one. It is given only at sites where every carrier is on or beside the defect, and the spin on the Ga changes in both steps with no bond between anions made or broken, so its mean needn't be the difference of the mean levels. A carrier counts as spread if under about half of it lies in a sphere of 15 atoms' volume. So small a cell can't hold a shallow, hydrogen-like state. A state with no unpaired electron is spin-restricted. Each method has its own state of each charge, which is the lowest that it found, except that one with a spread carrier has to be 0.7 eV lower to count, and one with a carrier trapped elsewhere 0.5 eV. Charges that weren't tried can be lower, as the film itself can trap further carriers. A bond is any contact within 0.45 Å of the covalent radii's sum that no third atom bridges at over 80°. Formation energies have the Fermi level at the method's own valence edge, and exchange atoms with α-Ga and tetragonal In. They leave out what the glass itself gained, where undoing the defect shows a gain. If the Ga held all the change, its formal valence would be the charge plus 3.", "charges_tried": ["+1", "0", "−1", "−2"], "sites": 6, "levels": [{"charges": "+1/0", "above_valence_edge_in_hse06_ev": {"mean": 0.63, "standard_deviation": 0.26, "sites": 6}, "below_conduction_edge_in_hse06_ev": {"mean": 1.49, "standard_deviation": 0.35, "sites": 6}, "above_valence_edge_by_site_in_hse06_ev": [0.52, 0.71, 0.76, 0.71, 0.17, 0.92], "above_valence_edge_where_all_carriers_are_on_or_beside_the_defect_in_hse06_ev": {"mean": 0.47, "standard_deviation": 0.27, "sites": 3}, "above_valence_edge_in_r2scan_ev": {"mean": 0.05, "standard_deviation": 0.12, "sites": 6}, "notes_on_hse06": ["At 3 of the 6 sites the spin changes on the atoms beside the Ga, and hardly on the Ga itself.", "At 3 of the 6 sites a carrier lies mainly on the film's atoms beyond the defect's first neighbours at charge +1, in a trap that the film has anyway or that the defect made."]}, {"charges": "0/−1", "above_valence_edge_in_hse06_ev": null, "below_conduction_edge_in_hse06_ev": null, "above_valence_edge_by_site_in_hse06_ev": [null, null, null, null, null, null], "notes_on_hse06": ["At all 6 sites there is no value, as a carrier is spread over the cell at charge −1."]}, {"charges": "−1/−2", "above_valence_edge_in_hse06_ev": null, "below_conduction_edge_in_hse06_ev": null, "above_valence_edge_by_site_in_hse06_ev": [null, null, null, null, null, null], "notes_on_hse06": ["At all 6 sites there is no value, as a carrier is spread over the cell at charge −1 and −2."]}], "vertical_levels": [{"from_charge": "+1", "to_charge": "0", "above_valence_edge_in_hse06_ev": {"mean": 1.99, "standard_deviation": 0.47, "sites": 3}, "below_conduction_edge_in_hse06_ev": {"mean": 0.18, "standard_deviation": 0.51, "sites": 3}, "above_valence_edge_by_site_in_hse06_ev": [2.24, 2.28, null, null, 1.44, null], "notes_on_hse06": ["At 2 of the 6 sites it lies within the conduction band.", "At 3 of the 6 sites there is no value, as a carrier lay away from the defect, the orbital nearest the gap wasn't the defect's, the changed state wasn't found on it, or a calculation failed. The mean leaves such sites out."]}], "states_in_hse06": [{"charge": "+1", "sites_by_where_its_carriers_lie": {"on or beside the defect": 3, "some trapped elsewhere in the film": 3}, "sites_where_it_is_the_lowest_of_the_charges_tried_somewhere_in_the_gap": 6, "sites_by_unpaired_electrons": {"1": 6}, "sites_by_element_with_most_spin": {"O": 6}, "the_guests_spin_and_bonds_are_of": "the 3 of these sites with no carrier elsewhere", "spin_on_the_added_Ga_where_the_state_has_unpaired_electrons": {"mean": -0.01, "standard_deviation": 0.0, "sites": 3}, "bonds_of_the_added_Ga": {"O": {"mean_number": 5.0, "mean_length_angstrom": 1.96}}, "formation_energy_in_r2scan_ev": {"mean": -0.42, "standard_deviation": 0.21, "sites": 6}}, {"charge": "0", "sites_where_it_is_the_lowest_of_the_charges_tried_somewhere_in_the_gap": 6, "sites_by_unpaired_electrons": {"0": 6}, "bonds_of_the_added_Ga": {"O": {"mean_number": 4.8, "mean_length_angstrom": 1.96}}, "formation_energy_in_r2scan_ev": {"mean": -0.37, "standard_deviation": 0.14, "sites": 6}}, {"charge": "−1", "sites_by_where_its_carriers_lie": {"some spread over the cell": 6}, "sites_where_it_is_the_lowest_of_the_charges_tried_somewhere_in_the_gap": 0}, {"charge": "−2", "sites_by_where_its_carriers_lie": {"some spread over the cell": 6}, "sites_where_it_is_the_lowest_of_the_charges_tried_somewhere_in_the_gap": 0}], "film": {"cells": 6, "atoms_in_a_cell": {"In": 42, "O": 63}, "atoms_of_all_its_cells_by_number_of_bonds_in_r2scan": {"In": {"4": 3, "5": 90, "6": 153, "7": 6}, "O": {"3": 90, "4": 288}}, "density_in_r2scan_rvv10_g_per_cm3": 7.04, "static_dielectric_constant_in_r2scan": 15.31, "electronic_dielectric_constant_in_r2scan": 4.63, "gap_in_hse06_ev": 2.12, "gap_in_r2scan_ev": 1.12, "cells_found_to_trap_one_hole_stably_with_nothing_added_in_hse06": "6 of 6", "level_of_that_hole_above_valence_edge_in_hse06_ev": {"mean": 0.68, "standard_deviation": 0.09, "sites": 6}, "cells_found_to_trap_one_electron_stably_with_nothing_added_in_hse06": "0 of 6"}, "run_times": ["a batch of r²SCAN relaxations in our DFT code, 101 runs (105 atoms): 16 to 865 s each on 16 vCPUs (AMD EPYC).", "a batch of r²SCAN single points in our DFT code, 6 runs (105 atoms): 11 to 14 s each on 16 vCPUs (AMD EPYC).", "a batch of HSE06 relaxations in our DFT code, 39 runs (105 atoms): 79 to 2,459 s each on 16 vCPUs (AMD EPYC, Intel Xeon).", "a batch of HSE06 single points in our DFT code, 9 runs (105 atoms): 35 to 129 s each on 16 vCPUs (AMD EPYC)."]}